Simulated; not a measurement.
{"material": "amorphous Be₀.₈Ti₀.₂O₁.₂ on monolayer MoS₂", "family": "amorphous insulators on monolayer channels", "design": {"channel": "MoS2", "host": "Be", "guest": "Ti", "share": 0.2, "nitrogen": 0}, "what": "one periodic stack of amorphous Be₀.₈Ti₀.₂O₁.₂ and monolayer MoS₂, with two interfaces", "formula": "Be56Mo12Ti14H8O88S24", "method": "A stack is periodic, with one perfect trigonal prismatic sheet of 12 formula units between the two faces of a film of the insulator. The film was melted and quenched alone by the learned potential PET-MAD, with every mass set to 25 u, and four hydrogens on each face, which extra anions balance (two H₂O in an oxide). Restraints kept it within 21 Å, the anions apart, and each hydrogen on an anion near its face. That potential, with D3's dispersion, laid the sheet on the film and set the stack's height. Then r²SCAN+rVV10 relaxed its atoms for up to about eight steps at Γ, and r²SCAN at one other k-point lined up the sheet and the film's middle by the potentials at their atoms. The insulator's edges are medians over 6 cells of the glass alone, which PET-MAD quenched and r²SCAN relaxed. They are from PBE0 with 1/ε∞ of exact exchange, in one snapshot of PET-MAD's zero-point and 300 K vibrations. The sheet is cut from the 2H crystal, as r²SCAN+rVV10 relaxes that. Its edges are the free sheet's in HSE06, each moved as spin–orbit coupling moves r²SCAN's. The code is our DFT code, but for the crystal, the spin–orbit shifts and the glass's ε∞, which are VASP's.", "check_against_measurements": {"summary": "This method failed its check, against 20 barriers for holes by photoemission on MoS₂ and WS₂ of one or more layers. A change of insulator was 1.31 eV off (root mean square), where 0.5 was allowed and predicting no change gives 1.28. The values were 1.0 eV off, and the worst, one each of TiO₂ and ZnO, 2.5 eV. Three changes of channel on silica were 0.95 eV off, against 0.57. Six conduction edges by internal photoemission were from 0.4 eV too low to 1.4 eV too high. These figures are from before hydrogen was tethered to the anions in the melt. The channel's gap, which the barrier for electrons subtracts, is unchecked, as are the density, the permittivity and the bonds.", "properties": {}}, "caveats": ["The barriers rest on the dipoles of the film's faces, which the potential and the assumed amount of hydrogen set, and the standard errors leave that out. The potential feels no long-range field, and nothing keeps a film unpolarised. So a stack's barriers are for the film's middle, between faces whose own can differ by 2 eV. An insulator that is grown on a sheet may meet it quite differently, and its screening of the sheet's gap isn't included.", "A stack has a gap if r²SCAN gives it over 0.3 eV at its one k-point. The others are averaged in, and the mean is unsound if they are the majority.", "By our own rule, a cell is partly crystallised if its cations' strongest Bragg peak is over half a perfect crystal's. Glassy ones have 0.15 to 0.4 of it, and some lie between.", "The hybrid's gaps of these glasses can miss those of real films by about 2 eV either way. Silica's is 9.9 eV against a measured 8.9 (Afanas'ev and Stesmans, 2000).", "The quick quench leaves defects in some films, such as molecules of water, or silicon with under four anions."], "this_stack": {"electron_barrier_ev": 2.265, "hole_barrier_ev": 1.77, "r2scan_gap_at_one_k_point_ev": 1.808}, "mean_of_all_stacks": {"electron_barrier_ev": 1.985, "hole_barrier_ev": 2.051, "percent_with_a_gap": 100.0}, "partly_crystallised": false, "strongest_bragg_peak_of_the_cations": 0.156, "closest_pair_across_without_hydrogen": {"atoms": "S–Be", "angstrom": 2.92}, "hydrogens_on_no_anion": 0, "oxygens_with_two_or_more_hydrogens": 0, "quench_ps": 15.6, "structure_from_learned_potential": {"lattice_angstrom": [[11.0, 0.0, 0.0], [-5.5, 9.526, 0.0], [0.0, 0.0, 24.649]], "sites_fractional": [["Mo", 0.1546, 0.6445, 0.0555], ["S", 0.8227, 0.3132, 0.9933], ["S", 0.8222, 0.3123, 0.1194], ["Mo", 0.323, 0.9796, 0.0558], ["S", 0.9875, 0.6455, 0.9935], ["S", 0.9898, 0.6451, 0.12], ["Mo", 0.1564, 0.1461, 0.0567], ["S", 0.8216, 0.8099, 0.9953], ["S", 0.8221, 0.8117, 0.1204], ["Mo", 0.3236, 0.4786, 0.0568], ["S", 0.9894, 0.1447, 0.9936], ["S", 0.99, 0.1461, 0.1197], ["Mo", 0.4894, 0.8117, 0.056], ["S", 0.1568, 0.4773, 0.9935], ["S", 0.1554, 0.4786, 0.1188], ["Mo", 0.4896, 0.3125, 0.0568], ["S", 0.1549, 0.979, 0.9936], ["S", 0.1573, 0.98, 0.1197], ["Mo", 0.655, 0.6442, 0.0577], ["S", 0.3232, 0.3125, 0.9938], ["S", 0.323, 0.3124, 0.1199], ["Mo", 0.8227, 0.9786, 0.0571], ["S", 0.49, 0.6446, 0.9938], ["S", 0.4885, 0.6463, 0.1201], ["Mo", 0.6562, 0.1463, 0.0561], ["S", 0.3228, 0.8122, 0.9927], ["S", 0.3209, 0.8109, 0.1177], ["Mo", 0.8221, 0.479, 0.0569], ["S", 0.4902, 0.1472, 0.9933], ["S", 0.4895, 0.1453, 0.1193], ["Mo", 0.9892, 0.8117, 0.0574], ["S", 0.6559, 0.4795, 0.9941], ["S", 0.6558, 0.4782, 0.1205], ["Mo", 0.9884, 0.3112, 0.0563], ["S", 0.6568, 0.9791, 0.9932], ["S", 0.6553, 0.9798, 0.1192], ["O", 0.2616, 0.0986, 0.7147], ["O", 0.6691, 0.8906, 0.551], ["O", 0.6457, 0.2201, 0.2472], ["O", 0.6847, 0.7207, 0.2968], ["Be", 0.4077, 0.4275, 0.622], ["O", 0.3144, 0.316, 0.2831], ["Be", 0.5484, 0.3247, 0.6135], ["O", 0.6148, 0.1415, 0.4586], ["O", 0.1558, 0.7285, 0.5299], ["O", 0.8563, 0.2482, 0.6855], ["Be", 0.4348, 0.5638, 0.8236], ["Be", 0.2774, 0.7299, 0.266], ["O", 0.8427, 0.4704, 0.7344], ["O", 0.8225, 0.1989, 0.5236], ["O", 0.0693, 0.2657, 0.4313], ["Be", 0.2782, 0.1599, 0.6559], ["O", 0.9604, 0.8861, 0.6264], ["O", 0.6492, 0.7702, 0.6583], ["Be", 0.4139, 0.7871, 0.5899], ["O", 0.7291, 0.4001, 0.5195], ["O", 0.676, 0.3477, 0.6502], ["Be", 0.7592, 0.0744, 0.5689], ["O", 0.4722, 0.1104, 0.8464], ["O", 0.9177, 0.4922, 0.2639], ["O", 0.2787, 0.3952, 0.5868], ["O", 0.8335, 0.873, 0.8767], ["O", 0.0871, 0.557, 0.8758], ["Be", 0.2029, 0.2452, 0.5694], ["O", 0.8758, 0.0586, 0.3354], ["O", 0.5547, 0.7008, 0.8474], ["Be", 0.4453, 0.9607, 0.8158], ["Be", 0.6829, 0.4151, 0.7071], ["Be", 0.0214, 0.7838, 0.6565], ["Ti", 0.6603, 0.5414, 0.5249], ["O", 0.0523, 0.0337, 0.8073], ["O", 0.401, 0.787, 0.6548], ["Be", 0.5956, 0.6219, 0.682], ["Be", 0.7805, 0.1899, 0.4638], ["Be", 0.2315, 0.8667, 0.5661], ["O", 0.8958, 0.2151, 0.2409], ["Be", 0.5443, 0.757, 0.5135], ["Be", 0.1196, 0.1745, 0.4578], ["Be", 0.7268, 0.1431, 0.239], ["Be", 0.9962, 0.648, 0.2979], ["O", 0.9049, 0.3932, 0.5946], ["Be", 0.4253, 0.1154, 0.7172], ["O", 0.3854, 0.8796, 0.2306], ["O", 0.9698, 0.0794, 0.7025], ["Be", 0.6028, 0.0651, 0.6646], ["O", 0.8029, 0.7645, 0.7951], ["Be", 0.326, 0.6803, 0.7682], ["O", 0.534, 0.2851, 0.743], ["Be", 0.2613, 0.3986, 0.3223], ["Be", 0.5047, 0.079, 0.5932], ["Ti", 0.1197, 0.1229, 0.7464], ["Be", 0.5562, 0.1901, 0.7912], ["O", 0.456, 0.0578, 0.6605], ["Be", 0.548, 0.8072, 0.8069], ["Ti", 0.5234, 0.6896, 0.3338], ["O", 0.1834, 0.1898, 0.5129], ["O", 0.4602, 0.8174, 0.4691], ["O", 0.6741, 0.9929, 0.2564], ["O", 0.0988, 0.3375, 0.3252], ["O", 0.4056, 0.2464, 0.3727], ["O", 0.9317, 0.5896, 0.3648], ["O", 0.5918, 0.956, 0.818], ["O", 0.6079, 0.8488, 0.3793], ["O", 0.7853, 0.703, 0.5609], ["Ti", 0.73, 0.3614, 0.2921], ["O", 0.8906, 0.9473, 0.2432], ["Be", 0.548, 0.387, 0.3987], ["O", 0.3727, 0.5276, 0.3496], ["Be", 0.1322, 0.4887, 0.8351], ["Be", 0.8102, 0.6938, 0.7431], ["Ti", 0.7567, 0.6022, 0.3374], ["O", 0.8585, 0.047, 0.6151], ["Ti", 0.5495, 0.9612, 0.4221], ["O", 0.3992, 0.6723, 0.5504], ["O", 0.4873, 0.7465, 0.7503], ["Be", 0.5178, 0.8907, 0.2579], ["O", 0.1412, 0.9364, 0.5371], ["Be", 0.8263, 0.3399, 0.5425], ["Be", 0.5461, 0.8213, 0.6948], ["O", 0.3534, 0.0957, 0.4689], ["O", 0.1894, 0.8858, 0.63], ["Be", 0.2055, 0.0648, 0.4953], ["O", 0.2593, 0.0452, 0.3121], ["Be", 0.0533, 0.7085, 0.4067], ["Ti", 0.295, 0.0477, 0.3961], ["O", 0.9806, 0.75, 0.4561], ["O", 0.6621, 0.4776, 0.2816], ["Ti", 0.8766, 0.3305, 0.7519], ["O", 0.9137, 0.734, 0.2915], ["Ti", 0.006, 0.3848, 0.2726], ["Ti", 0.7669, 0.8365, 0.5987], ["O", 0.7164, 0.2111, 0.7843], ["Be", 0.3421, 0.9033, 0.6434], ["Ti", 0.254, 0.673, 0.4847], ["O", 0.6737, 0.5616, 0.7137], ["Be", 0.049, 0.3797, 0.463], ["Ti", 0.9348, 0.2198, 0.3763], ["O", 0.9956, 0.6298, 0.645], ["O", 0.124, 0.8639, 0.378], ["O", 0.5503, 0.4662, 0.5813], ["Be", 0.1117, 0.9622, 0.5978], ["Be", 0.7822, 0.9469, 0.3847], ["O", 0.6125, 0.6696, 0.4847], ["O", 0.4168, 0.9736, 0.3855], ["O", 0.1673, 0.6661, 0.4255], ["Be", 0.9401, 0.6059, 0.7018], ["Be", 0.6257, 0.0424, 0.7648], ["Be", 0.8526, 0.4265, 0.388], ["O", 0.6252, 0.5848, 0.3877], ["Ti", 0.4332, 0.3895, 0.733], ["O", 0.155, 0.1229, 0.6159], ["Be", 0.7871, 0.3018, 0.6356], ["O", 0.6919, 0.3914, 0.3712], ["Be", 0.8329, 0.0395, 0.2723], ["O", 0.4124, 0.2946, 0.6493], ["O", 0.493, 0.2005, 0.5663], ["Be", 0.9925, 0.8789, 0.4208], ["O", 0.2845, 0.5393, 0.8134], ["O", 0.7786, 0.0752, 0.4214], ["O", 0.3152, 0.7985, 0.8077], ["Be", 0.2529, 0.5147, 0.5669], ["Be", 0.8337, 0.0911, 0.6788], ["O", 0.1859, 0.5488, 0.2455], ["Be", 0.0632, 0.7874, 0.5068], ["O", 0.9547, 0.748, 0.7169], ["O", 0.4736, 0.0401, 0.7581], ["O", 0.1167, 0.0404, 0.4345], ["O", 0.2201, 0.5781, 0.7229], ["O", 0.4397, 0.518, 0.6777], ["Be", 0.1931, 0.4447, 0.7579], ["Be", 0.2662, 0.6259, 0.6653], ["O", 0.2285, 0.3193, 0.7432], ["O", 0.434, 0.7471, 0.2873], ["O", 0.8339, 0.8445, 0.4073], ["Be", 0.1728, 0.8825, 0.3177], ["O", 0.3937, 0.9176, 0.5754], ["Be", 0.0304, 0.5313, 0.6135], ["Be", 0.9189, 0.9016, 0.8225], ["O", 0.9029, 0.3518, 0.434], ["O", 0.1635, 0.4834, 0.503], ["Be", 0.992, 0.0445, 0.6407], ["O", 0.6638, 0.1147, 0.6073], ["O", 0.537, 0.3877, 0.4633], ["O", 0.1584, 0.7486, 0.2911], ["O", 0.1836, 0.5627, 0.613], ["O", 0.6627, 0.9976, 0.7038], ["O", 0.4694, 0.4599, 0.7971], ["Be", 0.333, 0.2024, 0.3164], ["O", 0.0393, 0.3798, 0.7896], ["Be", 0.8326, 0.8025, 0.2714], ["Ti", 0.5417, 0.2402, 0.4945], ["O", 0.8626, 0.3181, 0.3346], ["Be", 0.709, 0.7516, 0.8439], ["Be", 0.6939, 0.7131, 0.4302], ["H", 0.9902, 0.9946, 0.2373], ["H", 0.4065, 0.3835, 0.2697], ["H", 0.2388, 0.5307, 0.2187], ["H", 0.3646, 0.9523, 0.2223], ["H", 0.8335, 0.9349, 0.9044], ["H", 0.2365, 0.7541, 0.8321], ["H", 0.1513, 0.6076, 0.9044], ["H", 0.5087, 0.1362, 0.8825]]}, "structure_after_r2scan": {"lattice_angstrom": [[11.0, 0.0, 0.0], [-5.5, 9.526, 0.0], [0.0, 0.0, 24.649]], "sites_fractional": [["Mo", 0.066, 0.5534, 0.0567], ["S", 0.733, 0.2206, 0.9939], ["S", 0.7339, 0.2191, 0.1206], ["Mo", 0.2331, 0.8873, 0.0571], ["S", 0.899, 0.5532, 0.9937], ["S", 0.9003, 0.5539, 0.1208], ["Mo", 0.067, 0.0538, 0.057], ["S", 0.7326, 0.7186, 0.994], ["S", 0.7339, 0.721, 0.1209], ["Mo", 0.233, 0.3869, 0.0573], ["S", 0.9006, 0.0546, 0.9939], ["S", 0.8999, 0.0539, 0.12], ["Mo", 0.4001, 0.7205, 0.057], ["S", 0.0669, 0.3869, 0.9936], ["S", 0.0662, 0.3874, 0.1204], ["Mo", 0.4003, 0.2212, 0.0572], ["S", 0.0662, 0.8866, 0.9937], ["S", 0.0667, 0.8873, 0.1206], ["Mo", 0.5667, 0.5535, 0.0577], ["S", 0.2337, 0.2209, 0.9937], ["S", 0.233, 0.2202, 0.1207], ["Mo", 0.7334, 0.8866, 0.0567], ["S", 0.4001, 0.5533, 0.994], ["S", 0.3994, 0.5539, 0.1209], ["Mo", 0.5668, 0.0529, 0.0572], ["S", 0.2337, 0.7211, 0.9939], ["S", 0.2322, 0.7197, 0.1199], ["Mo", 0.7333, 0.3872, 0.0576], ["S", 0.4005, 0.0543, 0.9938], ["S", 0.4001, 0.0546, 0.12], ["Mo", 0.8999, 0.72, 0.0573], ["S", 0.5672, 0.3877, 0.9941], ["S", 0.5666, 0.387, 0.1211], ["Mo", 0.9004, 0.2207, 0.057], ["S", 0.5666, 0.8868, 0.9933], ["S", 0.5677, 0.8861, 0.1199], ["O", 0.2787, 0.1178, 0.715], ["O", 0.6901, 0.9117, 0.5504], ["O", 0.6635, 0.2371, 0.2481], ["O", 0.7051, 0.7421, 0.2957], ["Be", 0.4257, 0.4483, 0.6226], ["O", 0.3356, 0.3344, 0.2821], ["Be", 0.5663, 0.3448, 0.6144], ["O", 0.6351, 0.1638, 0.4603], ["O", 0.1748, 0.7488, 0.5293], ["O", 0.8757, 0.2702, 0.686], ["Be", 0.4531, 0.5844, 0.825], ["Be", 0.2957, 0.7406, 0.2611], ["O", 0.8621, 0.4926, 0.7356], ["O", 0.8436, 0.2208, 0.5236], ["O", 0.0888, 0.2856, 0.4312], ["Be", 0.2959, 0.1816, 0.6565], ["O", 0.9788, 0.9067, 0.6257], ["O", 0.6692, 0.7922, 0.6583], ["Be", 0.4291, 0.8057, 0.591], ["O", 0.7459, 0.4196, 0.5204], ["O", 0.6946, 0.3686, 0.6511], ["Be", 0.78, 0.0968, 0.569], ["O", 0.4894, 0.1327, 0.8465], ["O", 0.9386, 0.5118, 0.2629], ["O", 0.2974, 0.4147, 0.5869], ["O", 0.854, 0.8893, 0.8798], ["O", 0.093, 0.554, 0.8791], ["Be", 0.2242, 0.2652, 0.5686], ["O", 0.8895, 0.0783, 0.3348], ["O", 0.5731, 0.722, 0.8489], ["Be", 0.4639, 0.9821, 0.8159], ["Be", 0.7019, 0.4362, 0.708], ["Be", 0.0399, 0.8045, 0.6568], ["Ti", 0.6768, 0.5608, 0.5249], ["O", 0.07, 0.0548, 0.8086], ["O", 0.4187, 0.8078, 0.656], ["Be", 0.6143, 0.6438, 0.6817], ["Be", 0.801, 0.214, 0.464], ["Be", 0.2498, 0.8864, 0.566], ["O", 0.9144, 0.2348, 0.2398], ["Be", 0.5615, 0.7771, 0.5143], ["Be", 0.1422, 0.1955, 0.4568], ["Be", 0.7455, 0.1623, 0.2356], ["Be", 0.0174, 0.6685, 0.2969], ["O", 0.924, 0.4152, 0.5949], ["Be", 0.4427, 0.1357, 0.7174], ["O", 0.4017, 0.8802, 0.2214], ["O", 0.9904, 0.1006, 0.7027], ["Be", 0.6219, 0.0862, 0.6647], ["O", 0.819, 0.7879, 0.7952], ["Be", 0.3431, 0.6992, 0.7693], ["O", 0.5529, 0.3074, 0.7437], ["Be", 0.2819, 0.416, 0.3213], ["Be", 0.5233, 0.0992, 0.5933], ["Ti", 0.1386, 0.1437, 0.7474], ["Be", 0.5751, 0.212, 0.7914], ["O", 0.4748, 0.0791, 0.6609], ["Be", 0.5675, 0.8279, 0.8077], ["Ti", 0.5444, 0.7106, 0.3335], ["O", 0.2091, 0.2116, 0.5115], ["O", 0.4777, 0.8386, 0.4695], ["O", 0.6926, 0.0096, 0.2508], ["O", 0.1192, 0.3563, 0.324], ["O", 0.4282, 0.2647, 0.3708], ["O", 0.9544, 0.6115, 0.3641], ["O", 0.6105, 0.9768, 0.8184], ["O", 0.627, 0.868, 0.3802], ["O", 0.8033, 0.7231, 0.5601], ["Ti", 0.7502, 0.3806, 0.2915], ["O", 0.9153, 0.9687, 0.244], ["Be", 0.5659, 0.3946, 0.398], ["O", 0.3952, 0.5457, 0.3479], ["Be", 0.1484, 0.4999, 0.8365], ["Be", 0.8273, 0.7164, 0.7434], ["Ti", 0.7758, 0.621, 0.3369], ["O", 0.8779, 0.0689, 0.6155], ["Ti", 0.573, 0.9842, 0.4231], ["O", 0.4177, 0.6932, 0.5512], ["O", 0.5051, 0.7661, 0.7514], ["Be", 0.5363, 0.9029, 0.2522], ["O", 0.1597, 0.9567, 0.5365], ["Be", 0.8447, 0.3604, 0.5429], ["Be", 0.564, 0.8421, 0.6958], ["O", 0.3723, 0.1102, 0.4673], ["O", 0.2073, 0.9066, 0.63], ["Be", 0.2266, 0.0836, 0.4938], ["O", 0.2839, 0.0639, 0.3091], ["Be", 0.0782, 0.7313, 0.4056], ["Ti", 0.3186, 0.0627, 0.3939], ["O", 0.0043, 0.7753, 0.4542], ["O", 0.6796, 0.495, 0.2812], ["Ti", 0.8954, 0.3516, 0.7526], ["O", 0.9324, 0.7516, 0.2911], ["Ti", 0.0259, 0.4036, 0.2712], ["Ti", 0.7861, 0.8576, 0.5981], ["O", 0.7351, 0.2321, 0.7849], ["Be", 0.3599, 0.9249, 0.644], ["Ti", 0.273, 0.6909, 0.4847], ["O", 0.6913, 0.5827, 0.7142], ["Be", 0.0693, 0.4, 0.4636], ["Ti", 0.9551, 0.2421, 0.3757], ["O", 0.0149, 0.6505, 0.6462], ["O", 0.1697, 0.8827, 0.3763], ["O", 0.5682, 0.4862, 0.5817], ["Be", 0.1306, 0.9831, 0.5974], ["Be", 0.7993, 0.9713, 0.3855], ["O", 0.6255, 0.6873, 0.4852], ["O", 0.4525, 0.0048, 0.3825], ["O", 0.1845, 0.6783, 0.4254], ["Be", 0.9593, 0.6284, 0.7031], ["Be", 0.6447, 0.0632, 0.765], ["Be", 0.8757, 0.4492, 0.3876], ["O", 0.6524, 0.6157, 0.3873], ["Ti", 0.4553, 0.4147, 0.7338], ["O", 0.1744, 0.1436, 0.6154], ["Be", 0.8076, 0.3258, 0.6365], ["O", 0.7138, 0.4133, 0.3708], ["Be", 0.85, 0.0569, 0.2712], ["O", 0.4308, 0.3161, 0.6505], ["O", 0.5089, 0.22, 0.5671], ["Be", 0.9983, 0.904, 0.4293], ["O", 0.302, 0.5584, 0.8146], ["O", 0.7967, 0.0997, 0.4208], ["O", 0.3339, 0.8197, 0.8085], ["Be", 0.2709, 0.5341, 0.5676], ["Be", 0.8542, 0.1132, 0.679], ["O", 0.2068, 0.5627, 0.242], ["Be", 0.0837, 0.8081, 0.506], ["O", 0.9717, 0.7701, 0.7173], ["O", 0.4926, 0.0621, 0.7584], ["O", 0.1333, 0.0575, 0.4338], ["O", 0.2368, 0.5974, 0.7241], ["O", 0.458, 0.5408, 0.6777], ["Be", 0.2115, 0.4633, 0.7582], ["Be", 0.2843, 0.6461, 0.6666], ["O", 0.2506, 0.3408, 0.7436], ["O", 0.4542, 0.7663, 0.2862], ["O", 0.8499, 0.8743, 0.4133], ["Be", 0.2075, 0.902, 0.315], ["O", 0.4115, 0.9374, 0.5759], ["Be", 0.0499, 0.5528, 0.6141], ["Be", 0.9365, 0.9221, 0.8239], ["O", 0.9238, 0.3738, 0.4337], ["O", 0.182, 0.502, 0.5043], ["Be", 0.0115, 0.0654, 0.6407], ["O", 0.6822, 0.1349, 0.6072], ["O", 0.5561, 0.4062, 0.4618], ["O", 0.1798, 0.765, 0.2866], ["O", 0.203, 0.5832, 0.614], ["O", 0.6816, 0.019, 0.7043], ["O", 0.4898, 0.4818, 0.7988], ["Be", 0.356, 0.2207, 0.3146], ["O", 0.0571, 0.393, 0.7898], ["Be", 0.8536, 0.8223, 0.2709], ["Ti", 0.5588, 0.2595, 0.4952], ["O", 0.8842, 0.3401, 0.3344], ["Be", 0.7276, 0.7721, 0.8454], ["Be", 0.708, 0.7381, 0.4312], ["H", 0.0163, 0.0174, 0.2418], ["H", 0.429, 0.4029, 0.2697], ["H", 0.2653, 0.5403, 0.2197], ["H", 0.3794, 0.9503, 0.2102], ["H", 0.8519, 0.9568, 0.9039], ["H", 0.2493, 0.7818, 0.8298], ["H", 0.1594, 0.6203, 0.9043], ["H", 0.5275, 0.1599, 0.8823]]}, "definitions": "The barrier for holes is the channel's valence edge less the insulator's, and that for electrons is the insulator's conduction edge less the channel's. By our own rule, the glass's valence edge passes over one filled level for every 20 anions, which in oxides usually puts it 0.2 to 0.7 eV under the highest, and with nitrogen can put it further. Its conduction edge passes over up to as many empty levels that are spread over fewer than ten atoms.", "run_times": ["r²SCAN and HSE06 on the channel in our DFT code, 2 runs (3 to 12 atoms): 8 to 30 s each on 16 vCPUs (AMD EPYC, Intel Xeon).", "melt, quench and vibrations of the glass with PET-MAD, 6 runs (132 atoms): 2,782 to 10,249 s each on 4 vCPUs (AMD EPYC).", "r²SCAN relaxation of the glass in our DFT code, 6 runs (132 atoms): 163 to 365 s each on 16 vCPUs (AMD EPYC, Intel Xeon).", "levels of the glass in our DFT code, once with HSE06 and twice with dielectric-dependent PBE0, 6 runs (132 atoms): 193 to 381 s each on 16 vCPUs (AMD EPYC).", "melt and quench of the film with PET-MAD, 16 runs (166 atoms): 1,348 to 3,224 s each on 4 vCPUs (AMD EPYC, Intel Xeon).", "relaxation of the sheet on the film with PET-MAD and D3, 16 runs (202 atoms): 436 to 1,002 s each on 4 vCPUs (AMD EPYC, Intel Xeon).", "r²SCAN+rVV10 relaxation of the stack in our DFT code, 16 runs (202 atoms): 57 to 118 s each on 16 vCPUs (AMD EPYC, Intel Xeon)."]}